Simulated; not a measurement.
{"formula": "SmPd2Al3", "space_group": "P6/mmm", "property": "relaxed structure and ground state", "method": {"name": "AM05", "program": "VASP 6.6.1", "in_general": "The crystal is relaxed with density functional theory in VASP, a plane-wave PAW code, using AM05, a GGA functional, with spin. DFT starts from a learned potential's guess (PET-MAD or PET-OMat) where that lies near the starting structure, and from the starting structure too where the guess goes far. A few collinear magnetic orders are tried wherever a moment survives, and the relaxation keeps the starting symmetry unless such an order lowers it. All this is at 0 K, for perfectly ordered crystals, without zero-point energy, spin–orbit coupling, a Hubbard U or long-range dispersion forces. VASP gives the energies, forces and stresses, and our own optimiser moves the atoms and the cell, with the stress corrected for the finite cutoff.", "caveats": ["Holding 4f in the core can leave false steps in formation energy against La and Lu, which keep it in the valence. We haven't measured them in AM05. A frozen 4f shell overstates the lanthanides' contraction. In our r²SCAN tests against measured cells, insulators' volumes were typically 2% too large with Pr or Nd and 1 to 2% too small with Dy to Tm, against 0.5% too large with Y, La or Lu.", "Our PAW files hold the 4f electrons of Sm in the core, as those of a trivalent ion, so its 4f moments and levels are left out unless a method treats that shell by name."]}, "notes": ["Sm is calculated as trivalent, with its 4f electrons held in the core, so their moment and levels are left out.", "Holding 4f in the core can leave false steps in formation energy against La and Lu, which keep it in the valence. We haven't measured them in AM05. A frozen 4f shell overstates the lanthanides' contraction. In our r²SCAN tests against measured cells, insulators' volumes were typically 2% too large with Pr or Nd and 1 to 2% too small with Dy to Tm, against 0.5% too large with Y, La or Lu."], "values": {"volume_Å3_per_atom": 17.5, "density_g_per_cm3": 7.02, "formation_energy_eV_per_atom": -0.851, "band_gap_eV": 0.0, "magnetic_order_without_4f_moments": "none"}, "structure": {"cell": {"a": 5.374, "c": 4.199}, "sites": [["Sm", "1a", 0, 0, 0], ["Pd", "2c", "1/3", "2/3", 0], ["Al", "3g", 0.5, 0, 0.5]], "relaxed_in": "AM05", "starting_structure": "a measured one from the Crystallography Open Database", "before_relaxation": {"space_group": "P6/mmm", "cell": {"a": 5.413, "c": 4.2}, "sites": [["Sm", "1a", 0, 0, 0], ["Pd", "2c", "1/3", "2/3", 0], ["Al", "3g", 0.5, 0, 0.5]]}}, "measured": ["Measured at an unlisted temperature: a = 5.413 Å and c = 4.200 Å (Physik (Berlin) 186, 661, 1993; COD 1522065). The relaxed volume is 1.5% smaller."], "notes_on_the_results": {"notes": ["Relaxed SmPd₂Al₃: space group P6/mmm, 6 atoms in the primitive cell, 17.50 Å³ per atom, 7.02 g/cm³", "Neighbours: Sm has 6 Pd at 3.10 Å and 12 Al at 3.41 Å. Pd has 6 Al at 2.61 Å, 3 Sm at 3.10 Å and 3 Pd at 3.10 Å. Al has 4 Pd at 2.61 Å, 4 Al at 2.69 Å and 4 Sm at 3.41 Å [icosahedron].", "Formation energy: −0.851 eV per atom, from rhombohedral Sm (space group R-3m), fcc Pd (space group Fm-3m) and fcc Al (space group Fm-3m).", "Magnetism: no moments. No lower state came from starting with parallel spins. Sm's 4f moment is left out, since its 4f electrons are held in the core.", "Band gap (AM05): none, so it is a metal. The density of states at the Fermi level, averaged over about 0.1 eV, is 0.43 per eV per atom."]}, "run_times": {"this_calculation": ["The learned potential PET-OMat, first guess at the structure, which DFT may not use (6 atoms): 8 s on 4 vCPUs (AMD EPYC).", "VASP, AM05 single point, 4 runs (6 atoms): from 15 s (288 k-points, light settings) to 32 s (288 k-points, spin-polarised, light settings) on 16 vCPUs, summing to 99 s.", "The learned potential PET-OMat, finite-difference Hessian to precondition DFT's relaxation, 2 runs (6 atoms): 9 to 10 s each on 4 vCPUs (AMD EPYC).", "VASP, AM05 relaxation, 2 runs (6 atoms, 3 steps): 45 s (252 k-points) and 80 s (640 k-points) on 16 vCPUs.", "VASP, AM05 single point with band energies (6 atoms, 640 k-points, bands at 116 k-points): 48 s on 16 vCPUs (AMD EPYC).", "Together these used 74 vCPU-minutes."]}}